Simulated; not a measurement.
{"formula": "Ga4SnSb2Se", "space_group": "I-42m", "property": "Raman spectrum", "method": {"name": "harmonic modes at Γ, from force constants by displacements in r²SCAN+rVV10, and Born charges and Raman tensors by perturbation theory in r²SCAN, with Placzek's formula for a powder's areas at 532 nm and 300 K, off resonance", "program": "The DFT code, with our own scripts for the modes, their symmetries and their areas", "known_error": "In our tests on 40 insulators, half of 110 measured Raman lines were met within 1.4%, and nine in ten within 7%."}, "notes": ["Strongest means of largest area. Widths aren't calculated, and a narrow line may stand taller.", "Only a few kinds of bond are examined in naming a mode's motion, so it may also stretch others.", "Polar modes are given at their transverse frequencies, with only the Raman area that is scattered within about 15 cm⁻¹ of those. Their longitudinal and oblique waves scatter at other frequencies, and are left out of the lines, the total and the shares.", "The values leave out spin–orbit coupling.", "The remaining notes are on the crystal's structure and ground state.", "The ground state's two gaps alone don't show whether spin–orbit coupling has inverted the bands.", "With spin–orbit coupling a gap in r²SCAN+rVV10 is usually too narrow, unless the bands are inverted, so it needn't be nearer the real one than the gap without."], "caution": "Some of these results are doubtful; see the notes after them.", "values": {"lines_allowed_by_symmetry": 14, "strongest_line_cm-1": null, "strongest_line_percent_of_area": null, "strongest_line_efficiency_1e-9_per_cm_per_sr": null, "total_efficiency_1e-9_per_cm_per_sr": null, "lines": [{"frequency_cm-1": 55, "symmetry": "E", "area_percent_of_strongest": null, "kinetic_energy_and_motion": "Ga 46%, Sb 27%, Sn 20%"}, {"frequency_cm-1": 74, "symmetry": "E", "area_percent_of_strongest": null, "kinetic_energy_and_motion": "Ga 54%, Sb 30%"}, {"frequency_cm-1": 78, "symmetry": "B1", "area_percent_of_strongest": null, "kinetic_energy_and_motion": "Sb 62%, Ga 38%"}, {"frequency_cm-1": 85, "symmetry": "B2", "area_percent_of_strongest": null, "kinetic_energy_and_motion": "Ga 46%, Sn 40%"}, {"frequency_cm-1": 144, "symmetry": "E", "area_percent_of_strongest": null, "kinetic_energy_and_motion": "Se 45%, Sb 35%, Sn 19%"}, {"frequency_cm-1": 156, "symmetry": "B2", "area_percent_of_strongest": null, "kinetic_energy_and_motion": "Se 69%, Sb 25%; stretches Ga–Se"}, {"frequency_cm-1": 169, "symmetry": "A1", "area_percent_of_strongest": null, "kinetic_energy_and_motion": "Ga 100%"}, {"frequency_cm-1": 184, "symmetry": "B2", "area_percent_of_strongest": null, "kinetic_energy_and_motion": "Ga 48%, Sb 30%; stretches Ga–Se and Ga–Sb"}, {"frequency_cm-1": 190, "symmetry": "E", "area_percent_of_strongest": null, "kinetic_energy_and_motion": "Ga 41%, Se 31%, Sb 25%; stretches Ga–Se"}, {"frequency_cm-1": 211, "symmetry": "A1", "area_percent_of_strongest": null, "kinetic_energy_and_motion": "Ga 100%"}, {"frequency_cm-1": 213, "symmetry": "B1", "area_percent_of_strongest": null, "kinetic_energy_and_motion": "Ga 62%, Sb 38%; stretches Ga–Sb"}, {"frequency_cm-1": 219, "symmetry": "E", "area_percent_of_strongest": null, "kinetic_energy_and_motion": "Ga 59%, Sb 34%; stretches Ga–Sb"}, {"frequency_cm-1": 232, "symmetry": "E", "area_percent_of_strongest": null, "kinetic_energy_and_motion": "Ga 61%, Sn 24%; stretches Ga–Sb"}, {"frequency_cm-1": 237, "symmetry": "B2", "area_percent_of_strongest": null, "kinetic_energy_and_motion": "Ga 65%, Sn 24%"}], "optical_modes_by_where_symmetry_allows_them": {"Raman": "2A1 + 2B1", "Raman and infrared": "4B2 + 6E", "neither Raman nor infrared": "A2"}, "mean_electronic_permittivity": 15.45}, "structure": {"cell": {"a": 6.032, "c": 12.081}, "sites": [["Ga", "8i", 0.2473, 0.2473, 0.3778], ["Sn", "2a", 0, 0, 0], ["Sb", "4d", 0, 0.5, 0.25], ["Se", "2b", 0, 0, 0.5]], "relaxed_in": "r²SCAN+rVV10", "starting_structure": "a calculated one from the Alexandria database"}, "ground_state": {"method": "r²SCAN+rVV10", "program": "dft", "energy_above_hull_meV_per_atom": 47, "magnetic_order": "none"}, "notes_on_the_results": {"notes": ["In r²SCAN+rVV10 the least direct gap is only 0.35 eV, under our limit of 0.7 eV, below which a response of third order depends strongly on the gap, and may not be converged. So the lines' areas are unsettled, and nothing that rests on them counts as a value.", "By the unsettled areas, the line of largest area, at 169 cm⁻¹ and of symmetry A1, has an efficiency of 36562 × 10⁻⁹ per cm and steradian, and 31% of the area of all the transverse lines. Together, they have 116128 × 10⁻⁹ per cm and steradian.", "The line at 232 cm⁻¹ is 98% as strong as the strongest, so a small error could make them change places.", "In the vibration at 169 cm⁻¹, with the largest move of an atom taken as 0.1 Å, the first-order changes of length include +0.10 Å for Ga–Se (2.57 Å long), −0.06 Å for Ga–Sn (2.61 Å long) and −0.02 Å for Ga–Sb (2.63 Å long).", "With a least direct gap of only 0.35 eV in r²SCAN+rVV10, the Raman strengths are rough, and in our test a gap of 1.2 eV gave ZnO the wrong strongest line. They grow fast as a gap narrows, so any error in the gap shows in them, and a laser of 2.33 eV that is near the real gap, or above it, gives other strengths, by resonance.", "A separate calculation of its harmonic spectrum, by frozen waves, found no imaginary mode at its own wavevectors.", "The remaining notes are on the crystal's structure and ground state.", "In r²SCAN+rVV10, a gap as narrow as this crystal's is often half the real one, or less."]}, "run_times": {"this_property": ["r²SCAN+rVV10 finite-difference Γ-point phonons with their ground state (8 atoms, 200 k-points): 2.8 min on 4 vCPUs (Intel Xeon 6975P-C).", "r²SCAN DFPT permittivity and Born charges with their ground state (8 atoms, 200 k-points, further k-points of its own for the field's response): 15 min on 4 vCPUs (AMD EPYC 7R43).", "r²SCAN DFPT Raman tensors and χ⁽²⁾ with their ground state (8 atoms, 4×4×4 k-mesh, 9×9×9 k-mesh for the density and further k-points of its own for the field's response): 35 min on 16 vCPUs (AMD EPYC).", "Together these used 11 vCPU-hours."]}}